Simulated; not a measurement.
{"property": "how strain changes a point defect's energies", "host": "fcc Ir", "formula": "Ir", "defect": "Pd on a site of Ir", "symbol": "Pd_Ir", "method": "Plane-wave PAW DFT in our DFT code, in a supercell of 108 sites with 6×6×6 k-points, Methfessel–Paxton smearing of 0.2 eV and the defect's own symmetry, at 0 K and without vibrations, dispersion or spin–orbit coupling. It started on that site and was rattled and relaxed, and no other site was searched. PBEsol relaxed the atoms to 0.005 eV/Å without strain, and to 0.01 at each strain of the series. r²SCAN and RPBE each moved the atoms again, without strain. Each method has its own lattice and elastic constants, and its cutoff's middle is 390 eV in PBEsol, 570 eV in r²SCAN and 390 eV in RPBE. Each relaxed cell was searched for lower electronic states of that symmetry. A strained one starts from the unstrained structure and magnetic order, so another form may come lower under strain. Dipoles come from the stress less the perfect supercell's, averaged over the defect's own symmetry.", "known_error": "On about 4×4×4 k-points the main method (PBEsol, or RPBE in Fe, Co and Ni) missed 63 measured volumes of solutes and vacancies in elemental metals by just over 25% of their mean size on average, with every clear sign right, which narrowly fails a mark that was set beforehand. It was worst in iron and for both vacancies that were checked, whose contractions came out about twice the measured ones. No compound was checked. The series' departures from straight lines depend on the k-mesh, and are unsure.", "definitions": "Strain and stress are positive in tension. The conventional cell's a lies along x and its b in the plane of x and y, and tensors are listed as xx, yy, zz, yz, xz and xy. The elastic dipole is minus the formation energy's slope in the strain, with the atoms' chemical potentials fixed. The relaxation volume is that energy's slope in the pressure, where 1 Å³ is 6.24 meV/GPa. It's the crystal's change of volume at a fixed number of sites. An atom's listed neighbours are only its nearest, and may leave out bonds that are over about a tenth longer. Under biaxial strain the crystal is a film on the named plane with a free face, and under uniaxial stress a bar along the named direction with free sides, both by linear elasticity.", "notes": [], "host_crystal": {"space_group": "Fm-3m", "a_b_c_Å": {"PBEsol": [3.83, 3.83, 3.83], "r²SCAN": [3.845, 3.845, 3.845], "RPBE": [3.886, 3.886, 3.886]}, "volume_per_atom_Å3": {"PBEsol": 14.05, "r²SCAN": 14.21, "RPBE": 14.67}, "bulk_modulus_GPa": {"PBEsol": 387, "r²SCAN": 378, "RPBE": 332}, "elastic_constants_in_PBEsol_GPa": {"C11": 649, "C12": 257, "C44": 286}}, "structure_in_PBEsol": {"point_group_within_0.04_Å": "m-3m", "in_words": "One Pd has 12 Ir at 2.73 Å, and lies on a site of Ir, which in the perfect crystal has 12 neighbours at a mean 2.71 Å.", "nearest_atoms_Å": ["Pd 0.00 0.00 0.00", "Ir 1.93 1.93 0.00", "Ir 1.93 0.00 1.93", "Ir 1.93 0.00 -1.93", "Ir -1.93 1.93 0.00", "Ir -1.93 -1.93 0.00", "Ir 0.00 -1.93 -1.93", "Ir -1.93 0.00 1.93", "Ir 0.00 1.93 1.93", "Ir 0.00 -1.93 1.93", "Ir 1.93 -1.93 0.00", "Ir -1.93 0.00 -1.93", "Ir 0.00 1.93 -1.93"]}, "Bader_charges_and_volumes_in_PBEsol": "Pd +0.02 e and 12.9 Å³", "elastic_dipole_eV": {"PBEsol": [0.9, 0.9, 0.9, 0.0, 0.0, 0.0], "r²SCAN": [1.2, 1.2, 1.2, 0.0, 0.0, 0.0], "RPBE": [1.5, 1.5, 1.5, 0.0, 0.0, 0.0]}, "relaxation_volume_Å3": {"PBEsol": 0.4, "r²SCAN": 0.5, "RPBE": 0.7}, "slopes_of_the_formation_energy": {"meV_per_%_of_biaxial_strain": {"(1 1 1)": {"PBEsol": -13, "r²SCAN": -18, "RPBE": -22}}, "meV_per_%_of_strain_under_uniaxial_stress": {"[1 0 0]": {"PBEsol": -4, "r²SCAN": -5, "RPBE": -7}}}, "agreement_of_the_methods": "Each of the defect's volumes and slopes has 3 methods. Of the 2 that aren't close to zero, they agree on every sign, and their range is a median 45% of the largest size. With PBEsol in VASP at 600 eV, on the same lattice, elastic constants and k-points, the relaxation volume of the defect is 0.4 Å³ against 0.4, which differs by 0% of the host's volume per atom. Its dipole's components change by up to 0.0 eV and its principal values by 0.0, of at most 0.9.", "series_in_PBEsol": {"hydrostatic_pressure": {"volume_change_%": [-1.5, 0.0, 1.5], "pressure_GPa": [6.04, 0.0, -5.57], "defect": {"change_in_formation_energy_meV": [11, 0, -15], "mean_distance_from_Pd_to_its_12_nearest_Ir_Å": [2.711, 2.726, 2.742]}}, "biaxial_strain_on_(1 1 1)": {"strain_%": [-2.0, -1.0, 0.0, 1.0, 2.0], "stress_GPa": [-19.63, -9.21, 0.0, 8.11, 15.22], "volume_change_per_unit_strain": 1.49, "defect": {"change_in_formation_energy_meV": [0.0, 7, 0, -19, -50], "mean_distance_from_Pd_to_its_12_nearest_Ir_Å": [2.696, 2.711, 2.726, 2.742, 2.758]}}, "uniaxial_stress_along_[1 0 0]": {"strain_%": [-1.0, 0.0, 1.0], "stress_GPa": [-5.1, 0.0, 4.96], "volume_change_per_unit_strain": 0.43, "defect": {"change_in_formation_energy_meV": [1, 0, -6], "mean_distance_from_Pd_to_its_12_nearest_Ir_Å": [2.722, 2.726, 2.731]}}}, "run_times": ["PBEsol relaxation, in our DFT code (108 atoms): 88 s on 32 vCPUs (Intel Xeon).", "PBEsol relaxation and search for lower states of the perfect supercell, in our DFT code (108 atoms): 84 s on 32 vCPUs (AMD EPYC).", "PBEsol relaxation and search for lower states, in our DFT code (108 atoms): 500 s on 32 vCPUs (Intel Xeon).", "PBEsol relaxations and searches for lower states under strain of the perfect supercell, in our DFT code, 3 runs (108 atoms): 140 to 717 s each on 32 vCPUs (AMD EPYC).", "PBEsol relaxations and searches for lower states under strain, in our DFT code, 3 runs (108 atoms): 575 to 1,007 s each on 32 vCPUs (AMD EPYC, Intel Xeon).", "r²SCAN relaxation and search for lower states of the perfect supercell, in our DFT code (108 atoms): 157 s on 32 vCPUs (AMD EPYC).", "r²SCAN relaxation and search for lower states, in our DFT code (108 atoms): 929 s on 32 vCPUs (AMD EPYC).", "RPBE relaxation and search for lower states of the perfect supercell, in our DFT code (108 atoms): 80 s on 32 vCPUs (AMD EPYC).", "RPBE relaxation and search for lower states, in our DFT code (108 atoms): 476 s on 32 vCPUs (Intel Xeon)."]}